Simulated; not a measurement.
{"formula": "NaMgAsO4", "space_group": "I-4", "property": "spin–orbit splittings at the band edges", "method": {"name": "r²SCAN with spin–orbit coupling", "program": "dft", "known_error": "In our tests on 11 semiconductors with no atom heavier than tellurium, r²SCAN's split-off energies were typically 5% under the measured ones (in Carrier and Wei, arXiv:cond-mat/0403409), while its gaps are usually too narrow, and its spin splittings have had only one test against measurement (Sakano et al., arXiv:1205.3005)."}, "notes": ["The bands, and so the gap, were made self-consistent with spin–orbit coupling, with no atom moved.", "Coordinates of k are in the reciprocal axes of the conventional cell.", "The remaining notes are on the crystal's structure and ground state.", "The gap in r²SCAN is typically 20 to 30% too narrow, by our tests."], "caution": "The crystal's structure or ground state is in some doubt; see the notes after the results.", "structure": {"cell": {"a": 5.242, "c": 7.702}, "sites": [["Na", "2a", 0, 0, 0], ["Mg", "2b", 0, 0, 0.5], ["As", "2c", 0, 0.5, 0.25], ["O", "8g", 0.155, 0.2835, 0.373]], "relaxed_in": "r²SCAN", "starting_structure": "a calculated one from the Alexandria database"}, "values": {"r²SCAN_gap_without_the_coupling_eV": 4.66, "r²SCAN_gap_with_the_coupling_eV": 4.66, "valence_top_at": "zone-boundary point k = (0, 0, 1)", "conduction_bottom_at": "Γ", "valence_spin_splitting_meV": 0, "valence_spin_splitting_coefficient_α_eV_Å": "under 0.05", "conduction_spin_splitting_meV": 0, "conduction_spin_splitting_coefficient_α_eV_Å": "under 0.05"}, "ground_state": {"method": "r²SCAN", "program": "dft", "energy_above_hull_meV_per_atom": 45, "magnetic_order": "none"}, "notes_on_the_results": {"notes": ["Without the coupling, neither edge is a threefold level that lies clear of the other bands, so no split-off energy is given.", "Spins at the valence edge: the band's two branches lie within 1 meV of each other. Near the zone-boundary point k = (0, 0, 1) they have no splitting that is linear in k, or one with a coefficient under 0.05 eV Å.", "Spins at the conduction edge: the band's two branches lie within 1 meV of each other. Near Γ they have no splitting that is linear in k, or one with a coefficient under 0.05 eV Å.", "The remaining notes are on the crystal's structure and ground state.", "The crystal lies 45 meV per atom above another structure of this formula, one built by analogy with a form of NaCdAsO₄, in space group Pnma."]}, "run_times": {"this_property": ["r²SCAN+SOC single point with band energies (7 atoms, 72 k-points, with a search for the band edges over many further k-points): 13 s on 16 vCPUs (Intel Xeon)."]}}